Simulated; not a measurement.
{"formula": "PtTeSe4", "space_group": "C2/m", "property": "point defect", "of": {"defect": "Br on Se's site", "site": ["Se", "4i", 0.1329, 0, 0.3474]}, "method": {"name": "r²SCAN+rVV10 supercell at one k-point, searched from several starting structures in PBEsol, corrected for its size, and set against HSE06's band edges", "program": "VASP 6.6.1, with our DFT code for the band edges and the permittivity, and pydefect 0.10.1 for the correction"}, "notes": ["Charges from +1 to −1 were calculated, in a supercell of 48 atoms whose images lie 10.1 Å apart. There, at one mean-value k-point, away from Γ, VASP relaxed eleven defect structures with PBEsol, and then, with r²SCAN+rVV10, the best at each charge that the defect held. A relaxation stops, often at its first step in the second functional, once it is predicted to gain under 4 meV more in the first or 8 meV in the second, and that gain is counted. One that runs out of steps may have up to 50 meV left. The size correction (after Kumagai and Oba) uses a static permittivity of 13 to 63 by axis, from our DFT code's perturbation theory with r²SCAN. That functional gives this crystal a direct gap of only 0.40 eV, so the permittivity is a rough one, from a coarse k-mesh that avoids the points of high symmetry. Of two sites it is on the one that is lowest at a charge of +1, by 0.31 eV in PBEsol. Its other charges were started only there, and on another site its levels may differ.", "The band edges are HSE06's, by our DFT code, 0.4 eV apart. Aligned by the mean electrostatic potential, HSE06's valence-band top lies 0.12 eV below r²SCAN+rVV10's, and its conduction-band bottom 0.20 eV above r²SCAN+rVV10's, whose gap is 0.11 eV with the supercell's settings. These values leave out spin–orbit coupling, which widens the ground state's gap by 0.02 eV. Unless it is said below, a deep level stays put while those edges move, so its depth changes by that edge's shift.", "Only the nearest neighbours are listed, so longer bonds may be left out.", "The remaining notes are on the crystal's structure and ground state.", "Without spin–orbit coupling, a narrow gap in r²SCAN+rVV10 of a compound of Sb, Te, Hg or Tl can be too wide as well as too narrow."], "caution": "Some of these results are doubtful; see the notes after them.", "structure": {"cell": {"a": 12.075, "b": 3.797, "c": 6.588, "beta": 101.02}, "sites": [["Pt", "2a", 0, 0, 0], ["Te", "2d", 0, 0.5, 0.5], ["Se", "4i", 0.1329, 0, 0.3474], ["Se", "4i", 0.3791, 0, 0.0923]], "relaxed_in": "r²SCAN+rVV10", "starting_structure": "a calculated one from the Open Quantum Materials Database"}, "values": {"stable_charges": null, "transition_levels": null, "formation_energy_with_fermi_level_at_valence_band_top_eV": null, "formation_energy_with_fermi_level_in_mid_gap_eV": null}, "ground_state": {"method": "r²SCAN+rVV10", "program": "our DFT code", "energy_above_hull_meV_per_atom": 63, "magnetic_order": "none"}, "notes_on_the_results": {"notes": ["The defect's levels aren't settled, since at a charge of −1 the whole cell rearranged. Started from the same rearrangement, the perfect supercell gains nothing that matters in PBEsol, so the rearrangement is the defect's own, and reaches too far for this cell.", "The study goes on without counting those runs of the defect, so none of the numbers below is settled. That leaves no calculated state at a charge of −1, though one there may be stable. It may lie far lower, so any formation energy below may be far too high, and any charge beyond those that were calculated is a guess. As the Fermi level rises through the gap, the defect's charge goes from +1 to 0. (+1/0) is shallow: no deeper state of its electron was found, and a hydrogen-like model with a calculated band mass of 0.32 free-electron masses binds it by under 0.01 eV.", "At a charge of +1, it has 1 Pt at 2.60 Å and 2 Te at 3.01 Å, where Se had 1 Pt at 2.53 Å and 2 Te at 2.79 Å.", "Formation energy, not settled: 1.20 eV with the Fermi level in mid-gap (0.99 eV at the valence-band top and 1.41 eV at the conduction-band bottom), under the conditions of growth that favour the defect most, with chemical potentials, counted from the elements at 0 K, of −1.08 eV for Br and −0.02 eV for Se, in equilibrium with Br₂ gas at 1000 K and 1 bar, elemental Te and solid TeSe₂ from the Materials Project. These energies put the crystal 63 meV per atom above its competing phases of other formulas, so it is taken as level with them, which narrows the chemical potentials' range or fixes them.", "At a charge of −1 at least one starting structure didn't settle, or rearranged the whole cell, and is left out. This method can miss carriers that trap themselves on low-spin Co in its oxides, so it may miss one on Pt here, and a shallow level may in truth be deep. At a charge of −1 the extra electrons spread widely from each of the search's usual starting structures that settled in PBEsol, whose conduction band lies too low. So four distorted starting structures were relaxed again at a k-point where that band lies 0.32 eV higher. The lowest structure that kept those electrons localised is the best at that charge back at the usual k-point, but its distortion reaches too far for this cell. A DX centre isn't ruled out.", "These further numbers aren't settled. A state at a charge of −1 isn't counted, since the whole cell rearranged. If it is counted, then by r²SCAN+rVV10's own states, at +1 and −1, (+1/−1) lies 0.21 eV below the conduction-band bottom.", "The remaining notes are on the crystal's structure and ground state.", "The crystal's relaxation began in space group P-1 with 6 atoms in the primitive cell, and ended within 0.03 Å of the higher symmetry of space group C2/m."], "on_the_method": {"known_error": "Twenty donors' levels were 0.15 eV from measured ones on average, but the seven deeper than 0.1 eV were 0.4 off and the worst 1.4; formation energies were 0.5 eV off for Schottky and Frenkel pairs, nearly all in halides, and a like calculation of neutral oxygen vacancies was 0.8 eV off."}}, "run_times": {"this_property": ["Our DFT code, r²SCAN single point, 2 runs (6 atoms): 6 s (72 k-points) and 15 s (288 k-points) on 4 vCPUs (AMD EPYC).", "Our DFT code, r²SCAN single point with band energies (6 atoms, 160 k-points, bands at 390 k-points): 10 s on 16 vCPUs (AMD EPYC).", "Our DFT code, r²SCAN single point with band energies, 2 runs (6 atoms, 160 k-points): 14 s (bands at 91 k-points) and 14 s (bands at 90 k-points) on 4 vCPUs (AMD EPYC).", "Our DFT code, HSE06 single point with band energies, 3 runs (6 atoms, 112 k-points): from 3.0 min (bands at 9 k-points) to 4.0 min (bands at 14 k-points) on 16 vCPUs (AMD EPYC), summing to 10 min.", "Our DFT code, HSE06 single point (6 atoms, 112 k-points): 87 s on 16 vCPUs (AMD EPYC).", "Our DFT code, r²SCAN single point with band energies (6 atoms, 128 k-points, bands at 4 k-points): 10 s on 4 vCPUs (AMD EPYC).", "Our DFT code, r²SCAN DFPT permittivity and Born charges with their ground state (6 atoms, 72 k-points): 91 s on 16 vCPUs (AMD EPYC).", "Our DFT code, r²SCAN DFPT Γ-point phonons with their ground state (6 atoms, 72 k-points): 4.5 min on 16 vCPUs (AMD EPYC).", "pydefect, finite-size charge corrections, 12 runs: 2 to 4 s each on 4 vCPUs, summing to 29 s.", "Its runs, timed or not, include those on the perfect crystal, and any on an element, but not those behind its hull of competing phases."]}}